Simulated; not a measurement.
{"formula": "Ni2PdSi2", "space_group": "C2/m", "property": "relaxed structure and formation energy", "method": {"name": "r²SCAN", "program": "dft", "known_error": "On alloys and other crystals with few anions or none in our tests, it missed measured formation enthalpies by 0.05 eV per atom and volumes by 1.5% on average. Its competing phases and elements may have used any of our builds. Put on one zero, their energies agreed within 0.13 meV per atom in nine of ten, but about one magnetic run in fifty ended in another state."}, "notes": ["A learned potential took the relaxation's first steps, and DFT finished it. No distortion of lower symmetry was looked for, except any that an order of spins or orbitals brings, so the crystal may be unstable against one.", "The hull is built from a list of measured and predicted phases of these elements, in the same method. Most of those were relaxed by a learned potential and then loosely by DFT, which in a few left the potential's cell as it was.", "In our tests the cohesive energies of 22 transition metals missed by 0.4 eV per atom on average, and a compound carries its elements' errors in proportion.", "The states at the Fermi level are averaged over about 0.1 eV.", "A label such as Ni1 counts that element's sites, in the structure's order.", "Our list of phases has no other structure of this formula, so none was compared."], "structure": {"cell": {"a": 12.19, "b": 2.86, "c": 8.39, "beta": 123.6}, "sites": [["Ni", "4i", 0.0315, 0, 0.1837], ["Ni", "4i", 0.2515, 0, 0.6216], ["Pd", "4i", 0.3403, 0, 0.1952], ["Si", "4i", 0.3732, 0, 0.9385], ["Si", "4i", 0.4195, 0, 0.5532]], "relaxed_in": "r²SCAN", "before_relaxation": {"source": "a calculated one from the Alexandria database", "space_group": "C2/m", "cell": {"a": 12.353, "b": 2.852, "c": 8.52, "beta": 123.5}, "sites": [["Ni", "4i", 0.0309, 0, 0.1825], ["Ni", "4i", 0.2522, 0, 0.6229], ["Pd", "4i", 0.3404, 0, 0.1954], ["Si", "4i", 0.3717, 0, 0.9379], ["Si", "4i", 0.4196, 0, 0.5533]]}}, "values": {"formation_energy_eV_per_atom": -0.482, "energy_above_hull_meV_per_atom": 97, "cohesive_energy_eV_per_atom": 5.03, "band_gap_eV": 0.0, "states_at_fermi_level_per_eV_per_atom": 0.28, "unenhanced_sommerfeld_coefficient_mJ_per_K2_per_mol_of_atoms": 0.67, "density_g_per_cm3": 7.63, "volume_Å3_per_atom": 12.18, "magnetic_order": "none", "dimensions_of_bonding": 3, "is_polar": false, "nearest_neighbours_Å": {"Ni–Si": 2.21, "Pd–Si": 2.4}, "neighbours": {"Ni1": "6 Si (2 at 2.37, 2 at 2.40 and 2 at 2.41 Å), 3 Ni (2 at 2.63 and 1 at 2.73 Å) and 2 Pd at 2.78 Å", "Ni2": "4 Si (1 at 2.21, 2 at 2.27 and 1 at 2.41 Å), 6 Ni (2 at 2.47, 2 at 2.63 and 2 at 2.86 Å) and 2 Pd at 2.75 Å", "Pd": "5 Si at 2.40 to 2.62 Å, 4 Ni (2 at 2.75 and 2 at 2.78 Å) and 2 Pd at 2.86 Å", "Si1": "5 Ni (1 at 2.21, 2 at 2.37 and 2 at 2.40 Å), 3 Pd (1 at 2.40 and 2 at 2.62 Å) and 1 Si at 2.66 Å", "Si2": "5 Ni (2 at 2.27 and 3 at 2.41 Å), 2 Pd at 2.49 and 2.60 Å and 1 Si at 2.57 Å"}, "lowest_mixture_of_other_formulas": [{"formula": "NiPdSi", "space_group": "P4/nmm", "share_of_atoms": 0.6, "formation_energy_eV_per_atom": -0.648, "structure_is_by_analogy": true}, {"formula": "NiSi", "space_group": "Pnma", "share_of_atoms": 0.4, "formation_energy_eV_per_atom": -0.475, "structure_is_from": "the Materials Project"}], "energy_above_that_mixture_meV_per_atom": 97}, "notes_on_the_results": {"notes": ["The formation energy is relative to ferromagnetic fcc Ni, fcc Pd (ferromagnetic in r²SCAN, unlike the real metal; the moments lower that metal by about 10 meV per Pd atom) and diamond Si.", "No lower state came from starting with parallel spins.", "Its electrons could fill whole bands, but these overlap the next by at least 1.12 eV."]}, "run_times": {"relaxation_and_ground_state": ["The learned potential PET-OMat, first guess at the structure, which DFT may not use (10 atoms): 11 s on 4 vCPUs (AMD EPYC).", "r²SCAN single point, 2 runs (10 atoms): 15 s (81 k-points, spin-polarised) and 20 s (288 k-points, light settings) on 4 vCPUs (Intel Xeon).", "r²SCAN single point, 3 runs (10 atoms): from 12 s (288 k-points, spin-polarised, light settings) to 14 s (756 k-points) on 16 vCPUs (Intel Xeon), summing to 38 s.", "r²SCAN relaxation (10 atoms, 324 k-points, 5 steps): 13 s on 16 vCPUs (Intel Xeon).", "r²SCAN single point with band energies (10 atoms, 400 k-points, bands at 477 k-points): 29 s on 16 vCPUs (Intel Xeon).", "Together these used 24 vCPU-minutes."]}}